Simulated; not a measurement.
{"formula": "Ca4GaSnN2", "space_group": "Amm2", "property": "orbital make-up of the electronic states", "method": {"name": "r²SCAN, with Löwdin's projections of the states", "program": "our DFT code", "known_error": "In our tests on 61 crystals, our DFT code and VASP agreed within 0.05 eV on a centre and 1 point on a share nine times in ten, but another choice of orbitals often changes a share by 10 to 60% of itself, and typically moves a centre by 0.1 eV, or by 0.3 for an early metal's d and 0.7 for a metal's p."}, "notes": ["Our DFT code projects the states on free atoms' orbitals, made orthogonal by Löwdin's method, and our own script averages over energy, so counts and shares are approximate.", "A shell's centre is the mean energy of the middle 80% of its filled states, over all its element's atoms, and its marks are the means around their 10% and 90% points. Its count includes its share of the bonds, so a formally empty shell has one too.", "What a shell has below the lowest energy that is counted, as in the 2s bands of N, O and F, is left out, so its count can be short.", "Energies are from the Fermi level, and states are counted down to −12 eV, or −17 for Ga 4s and Sn 5s. A shell may have gaps between its marks, so its centre is a mean and needn't be a level. Weight in a distant band can pull a mark far out, and the centre too.", "Densities of states are of both spins, and are converged to about 5%, except beside narrow peaks and in dips. Those at the Fermi level are averaged over about 0.1 eV, so beside a steep edge they take in its tail.", "The rest of the states lies in shells that aren't named, such as most elements' outer s, or in no orbital, as between the atoms. Most metals' empty p shells aren't projected on, so their neighbours' counts and shares take in part of that weight.", "The empty d shell of Ca is projected on for the shares, and not for the counts.", "The d shell of Ca is wide enough to take in part of the neighbours' states, so its weight at the Fermi level can be too high.", "These states are calculated without spin–orbit coupling, which would split Sn 5p."], "values": {"filled_shells": {"Ga 4s": {"electrons_per_atom": 1.5, "centre_eV": -5.72, "lower_mark_eV": -8.3, "upper_mark_eV": -2.4}, "Ga 4p": {"electrons_per_atom": 2.3, "centre_eV": -1.99, "lower_mark_eV": -6.5, "upper_mark_eV": -0.5}, "Sn 5s": {"electrons_per_atom": 1.5, "centre_eV": -7.16, "lower_mark_eV": -8.8, "upper_mark_eV": -3.4}, "Sn 5p": {"electrons_per_atom": 3.1, "centre_eV": -2.13, "lower_mark_eV": -5.5, "upper_mark_eV": -0.6}, "N 2p": {"electrons_per_atom": 4.8, "centre_eV": -1.31, "lower_mark_eV": -2.2, "upper_mark_eV": -0.8}}, "states_at_the_fermi_level_per_eV_per_atom": 0.2, "mean_states_per_eV_per_atom_in_ranges_from_the_fermi_level": {"−1.5 to 0 eV": 0.83, "−0.3 to 0 eV": 0.18, "0 to 0.3 eV": 0.2, "0 to 1.5 eV": 0.15}, "shares_at_the_fermi_level_percent": {"Sn 5p": 32, "Ga 4p": 23, "Ca 3d": 20, "N 2p": 15, "Ga 4s": 4, "Sn 5s": 2, "the rest": 4}, "states_at_the_fermi_level_per_eV_per_atom_of_its_element": {"Ca 3d": 0.08, "Ga 4s": 0.064, "Ga 4p": 0.37, "Sn 5s": 0.027, "Sn 5p": 0.51, "N 2p": 0.12}}, "structure": {"cell": {"a": 4.837, "b": 3.497, "c": 19.779}, "sites": [["Ca", "2a", 0, 0, 0], ["Ca", "2a", 0, 0, 0.1649], ["Ca", "2b", 0.5, 0, 0.3995], ["Ca", "2b", 0.5, 0, 0.564], ["Ga", "2a", 0, 0, 0.8257], ["Sn", "2b", 0.5, 0, 0.7472], ["N", "2a", 0, 0, 0.5848], ["N", "2b", 0.5, 0, 0.9798]], "relaxed_in": "r²SCAN", "starting_structure": "a calculated one from the Open Quantum Materials Database"}, "ground_state": {"method": "r²SCAN", "program": "our DFT code", "energy_above_hull_meV_per_atom": 88, "magnetic_order": "none"}, "notes_on_the_results": {"notes": ["Within 1.5 eV of the Fermi level the density of states, per eV and atom and averaged over about 0.1 eV, is highest (1.79) at −0.95 eV. It stays above half of that from −1.38 to −0.78 eV. Within 1.5 eV of the Fermi level it is lowest (0.11) at +1.20 eV."]}, "run_times": {"this_property": ["Our DFT code, r²SCAN single point with density of states, 2 runs (8 atoms, 800 k-points, 5,054-point k-mesh for the density of states): 55 to 56 s each on 16 vCPUs (AMD EPYC).", "Of these, the runs added for the analysis of the shells (methods run: r²SCAN) used 15 vCPU-minutes.", "Of these, the runs added for the analysis of the Fermi level (methods run: r²SCAN) used 15 vCPU-minutes.", "A calculation may also rest on runs that weren't added for it."]}}